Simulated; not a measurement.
{"formula": "NbNi3", "space_group": "Pmmn", "property": "relaxed structure and ground state", "method": {"name": "LAK", "program": "VASP 6.6.1", "in_general": "The crystal is relaxed with density functional theory in VASP, a plane-wave PAW code, using LAK, a meta-GGA functional, with spin. DFT starts from a learned potential's guess (PET-MAD or PET-OMat) where that lies near the starting structure, and from the starting structure too where the guess goes far. A few collinear magnetic orders are tried wherever a moment survives, and the relaxation keeps the starting symmetry unless such an order lowers it. All this is at 0 K, for perfectly ordered crystals, without zero-point energy, spin–orbit coupling, a Hubbard U or long-range dispersion forces. VASP gives the energies, forces and stresses, and our own optimiser moves the atoms and the cell, with the stress corrected for the finite cutoff."}, "structure": {"origin_choice": 2, "cell": {"a": 4.283, "b": 5.143, "c": 4.586}, "sites": [["Nb", "2a", 0.25, 0.25, 0.1499], ["Ni", "2b", 0.25, 0.75, 0.1834], ["Ni", "4e", 0.25, 0.0011, 0.6588]], "relaxed_in": "LAK", "starting_structure": "a measured one from the Crystallography Open Database", "before_relaxation": {"space_group": "Pmmn", "origin_choice": 2, "cell": {"a": 4.25, "b": 5.11, "c": 4.54}, "sites": [["Nb", "2a", 0.25, 0.25, 0.167], ["Ni", "2b", 0.25, 0.75, 0.167], ["Ni", "4e", 0.25, 0, 0.667]]}}, "values": {"volume_Å3_per_atom": 12.63, "density_g_per_cm3": 8.84, "formation_energy_eV_per_atom": -0.169, "band_gap_eV": 0.0, "magnetic_order": "none"}, "measured": ["Measured at an unlisted temperature: a = 4.250 Å, b = 5.110 Å and c = 4.540 Å (Zhurnal Neorganicheskoi Khimii 3, 1626, 1958; COD 1522733). The relaxed volume is 2.5% larger. In the measured cell, the relaxed fractional coordinates put every atom within 0.08 Å of its measured place."], "notes_on_the_results": {"notes": ["Relaxed NbNi₃: space group Pmmn, 8 atoms in the primitive cell, 12.63 Å³ per atom, 8.84 g/cm³", "Neighbours: Nb has 12 Ni at 2.58 to 2.66 Å [anticuboctahedron]. Ni1 has 8 Ni (2 at 2.53, 4 at 2.60 and 2 at 2.73 Å) and 4 Nb (2 at 2.58 and 2 at 2.63 Å) [anticuboctahedron]. Ni2 has 8 Ni at 2.53 to 2.73 Å and 4 Nb (1 at 2.59, 2 at 2.65 and 1 at 2.66 Å) [anticuboctahedron]. The shortest Nb–Nb distance is 3.62 Å.", "Formation energy: −0.169 eV per atom, from bcc Nb (space group Im-3m) and ferromagnetic fcc Ni (space group Fm-3m).", "Magnetism: no moments.", "This is the lowest state found from two collinear starts. On the structure relaxed from parallel spins, rougher runs with fewer k-points give the states these energies in meV per Ni: parallel, −1.1; no moments, 0. With each relaxed and with the full k-points, none of them keeps its moments.", "Band gap (LAK): none, so it is a metal. The density of states at the Fermi level, averaged over about 0.1 eV, is 0.66 per eV per atom."]}, "run_times": {"this_calculation": ["VASP, LAK single point, 3 runs (8 atoms, light settings): from 3.0 min (240 k-points) to 5.6 min (240 k-points, spin-polarised) on 4 vCPUs (AMD EPYC), summing to 12 min.", "VASP, LAK single point, 3 runs (8 atoms, 480 k-points): from 5.0 min to 22 min (spin-polarised) on 16 vCPUs (AMD EPYC), summing to 47 min.", "The learned potential PET-OMat, finite-difference Hessian to precondition DFT's relaxation, 3 runs (8 atoms): 8 to 11 s each on 4 vCPUs (Intel Xeon), summing to 29 s.", "VASP, LAK relaxation, 3 runs (8 atoms): from 6.4 min (480 k-points, 3 steps) to 18 min (200 k-points, spin-polarised, 3 steps) on 16 vCPUs (AMD EPYC), summing to 34 min.", "VASP, LAK single point with band energies (8 atoms, 448 k-points, bands at 210 k-points): 12 min on 16 vCPUs (AMD EPYC).", "Together these used 26 vCPU-hours."]}}